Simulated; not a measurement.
{"formula": "Pt4GaGe", "space_group": "P4/mmm", "property": "optical response and colour of a metal", "method": {"name": "r²SCAN", "program": "dft", "known_error": "In our tests on 21 metals, its reflectance near 633 nm missed the measured one by 4 percentage points in the median, but by 19 to 28 in copper, TiN and AuAl₂, and in an earlier test by 38 in VN."}, "notes": ["The spectrum is that of independent particles, without local fields or spin–orbit coupling. The free electrons' damping isn't calculated, but taken as 0.1 eV. The transitions between bands are smeared by 0.1 eV, and their lifetimes, which would smooth peaks and dips, are left out.", "A reflectance is a flat surface's at normal incidence, and the colour is that of its mirror reflection in daylight. They and ε are means over polarisations. The film is free-standing and has that mean ε, and the sunlight is AM1.5G. The sphere is far smaller than the wavelength, and a value for a range is a mean over photon energy.", "The lowest plasmon is taken as the first energy at which ε₁ rises through zero with an ε₂ under 2, or under 5 if that zero is sharp. The strongest peak of energy loss can lie far higher. Over 8 eV ε₁ often grazes zero, so the plasmon can be many eV wide, and another zero could have counted. Its energy hasn't been tested against measurement."], "values": {"unscreened_plasma_energy_of_free_electrons_eV": 5.97, "polarisation_of_plasmon_and_onset": "none, as they are those of the mean ε", "lowest_plasmon_eV": 21.12, "interband_onset_eV": null, "reflectance_percent": {"450 nm": 47, "550 nm": 64, "633 nm": 62, "650 nm": 62}, "permittivity_at_633_nm": {"ε1": -6.6, "ε2": 23}, "interband_ε2": {"0.5 eV": 19, "0.75 eV": 28, "1 eV": 35, "1.25 eV": 32, "1.5 eV": 28, "2 eV": 22, "3 eV": 12, "5 eV": 7.7}, "plasmonic_quality_−ε1/ε2_at_633_nm": 0.28, "colour_CIELAB": {"L*": 83, "a*": -5, "b*": 12, "C*": 13}, "sunlight_absorbed_by_an_opaque_piece_percent": 37, "daylight_through_a_10_nm_film_percent": 22, "width_of_hyperbolic_range_eV": 0.0, "absorption_of_a_small_sphere_in_water_um2_per_um3": {"400 to 700 nm": 18, "700 to 1350 nm": 4.6}, "mean_interband_ε2_from_800_to_2500_nm": 29}, "structure": {"cell": {"a": 4.112, "c": 5.812}, "sites": [["Pt", "4i", 0, 0.5, 0.2512], ["Ga", "1a", 0, 0, 0], ["Ge", "1d", 0.5, 0.5, 0.5]], "relaxed_in": "r²SCAN", "starting_structure": "a guess, made by putting other elements into another crystal's structure, and relaxing or resizing it with learned potentials"}, "ground_state": {"method": "r²SCAN", "program": "dft", "energy_above_hull_meV_per_atom": 0, "magnetic_order": "none"}, "notes_on_the_results": {"notes": ["The mean ε₁ first rises through zero at 6.88 eV, but with an ε₂ of 4.1 that is too damped to count as a plasmon. With such a loss a zero counts only if its width is under a fifth of its energy, and this one's width is more than that energy. The lowest zero that is sharp, or has little loss, is the plasmon at 21.12 eV.", "Up to 8 eV, the mean ε₂ of the transitions between bands has a local peak of 35 at 1.0 eV. It is already over 1 at 0.3 eV, the lowest energy that is looked at, so no onset is given. A clear window, in which it stays under 1 just above the plasmon, is looked for only where the plasmon lies under 5 eV.", "The absorption of a small sphere of it in water has no strong, clear peak between 0.5 and 5 eV, but rises to 62 μm² per μm³ by 5 eV. The sphere's plasmon needs ε₁ near −3.5 and a small ε₂.", "From 2.78 eV to 2.92 eV, ε₁ is negative for one polarisation and positive for another. But to count as hyperbolic it has to be larger in size than ε₂ in both, and no such range is 0.05 eV wide. Within that stretch it comes nearest at 2.84 eV, where ε is −1.5 + 12i across c and 0.98 + 12i along c."]}, "run_times": {"this_property": ["r²SCAN single point with independent-particle optics (6 atoms, 640 k-points, 320-point k-mesh for the optics, 102 bands, k·p interpolation between the k-points): 57 s on 4 vCPUs (AMD EPYC)."]}}